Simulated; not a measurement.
{"formula": "Ca3Pd3Ga8", "space_group": "C2/m", "property": "relaxed structure and formation energy", "method": {"name": "r²SCAN", "program": "dft", "known_error": "On alloys and other crystals with few anions or none in our tests, it missed measured formation enthalpies by 0.05 eV per atom and volumes by 1.5% on average. Its competing phases and elements may have used any of our builds. Put on one zero, their energies agreed within 0.13 meV per atom in nine of ten, but about one magnetic run in fifty ended in another state."}, "notes": ["A learned potential took the relaxation's first steps, and DFT finished it. No distortion of lower symmetry was looked for, except any that an order of spins or orbitals brings, so the crystal may be unstable against one.", "The hull is built from a list of measured and predicted phases of these elements, in the same method. Most of those were relaxed by a learned potential and then loosely by DFT, which in a few left the potential's cell as it was.", "In our tests the cohesive energies of 22 transition metals missed by 0.4 eV per atom on average, and a compound carries its elements' errors in proportion.", "The states at the Fermi level are averaged over about 0.1 eV.", "A label such as Ca1 counts that element's sites, in the structure's order.", "The formation energy is relative to fcc Ca, fcc Pd (ferromagnetic in r²SCAN, unlike the real metal; the moments lower that metal by about 10 meV per Pd atom) and α-Ga."], "structure": {"cell": {"a": 15.565, "b": 4.353, "c": 9.153, "beta": 123.72}, "sites": [["Ca", "2a", 0, 0, 0], ["Ca", "4i", 0.2932, 0, 0.3021], ["Pd", "2c", 0, 0, 0.5], ["Pd", "4i", 0.3366, 0, 0.9969], ["Ga", "4i", 0.1387, 0, 0.8448], ["Ga", "4i", 0.1405, 0, 0.4243], ["Ga", "4i", 0.3433, 0, 0.7216], ["Ga", "4i", 0.4975, 0, 0.3198]], "relaxed_in": "r²SCAN", "before_relaxation": {"source": "a calculated one from the Alexandria database", "space_group": "C2/m", "cell": {"a": 15.714, "b": 4.432, "c": 9.18, "beta": 123.68}, "sites": [["Ca", "2a", 0, 0, 0], ["Ca", "4i", 0.2923, 0, 0.3007], ["Pd", "2c", 0, 0, 0.5], ["Pd", "4i", 0.3377, 0, 0.9967], ["Ga", "4i", 0.1393, 0, 0.8458], ["Ga", "4i", 0.1396, 0, 0.4234], ["Ga", "4i", 0.3451, 0, 0.7229], ["Ga", "4i", 0.497, 0, 0.3201]]}}, "values": {"formation_energy_eV_per_atom": -0.632, "energy_above_hull_meV_per_atom": 38, "cohesive_energy_eV_per_atom": 3.58, "band_gap_eV": 0.0, "states_at_fermi_level_per_eV_per_atom": 0.29, "unenhanced_sommerfeld_coefficient_mJ_per_K2_per_mol_of_atoms": 0.69, "density_g_per_cm3": 6.42, "volume_Å3_per_atom": 18.42, "magnetic_order": "none", "dimensions_of_bonding": 3, "is_polar": false, "nearest_neighbours_Å": {"Pd–Ga": 2.52, "Ca–Ga": 2.96}, "neighbours": {"Ca1": "12 Ga (8 at 3.17 to 3.23 and 4 at 3.67 Å) and 4 Pd at 3.34 Å", "Ca2": "11 Ga at 2.96 to 3.48 Å and 5 Pd (2 at 3.19, 1 at 3.22 and 2 at 3.45 Å)", "Pd1": "8 Ga (2 at 2.64, 2 at 2.66 and 4 at 2.72 Å) and 4 Ca at 3.45 Å", "Pd2": "5 Ga (2 at 2.52, 2 at 2.58 and 1 at 2.61 Å) and 5 Ca (2 at 3.19, 1 at 3.22 and 2 at 3.34 Å)", "Ga1": "4 Pd (2 at 2.52, 1 at 2.58 and 1 at 2.66 Å), 2 Ga at 2.82 Å and 4 Ca (2 at 3.04, 1 at 3.17 and 1 at 3.48 Å)", "Ga2": "1 Pd at 2.64 Å, 5 Ga (2 at 2.64, 1 at 2.80 and 2 at 2.87 Å) and 4 Ca (2 at 3.03, 1 at 3.14 and 1 at 3.23 Å)", "Ga3": "1 Pd at 2.58 Å, 4 Ga (2 at 2.64, 1 at 2.71 and 1 at 2.80 Å) and 5 Ca (2 at 2.96, 2 at 3.21 and 1 at 3.47 Å)", "Ga4": "3 Pd (1 at 2.61 and 2 at 2.72 Å), 6 Ga (5 at 2.71 to 2.87 and 1 at 3.26 Å) and 4 Ca (1 at 3.09, 1 at 3.17 and 2 at 3.67 Å)"}, "shortest_distances_of_other_pairs_Å": {"Pd–Pd": 3.49, "Ca–Ca": 3.8}, "lowest_mixture_of_other_formulas": [{"formula": "CaPdGa3", "space_group": "Cmcm", "share_of_atoms": 0.536, "formation_energy_eV_per_atom": -0.653, "structure_is_by_analogy": true}, {"formula": "Ca2Pd3Ga5", "space_group": "Ibam", "share_of_atoms": 0.357, "formation_energy_eV_per_atom": -0.718, "structure_is_from": "OQMD"}, {"formula": "CaGa2", "space_group": "P6_3/mmc", "share_of_atoms": 0.107, "formation_energy_eV_per_atom": -0.601, "structure_is_from": "the Materials Project"}], "energy_above_that_mixture_meV_per_atom": 38}, "notes_on_the_results": {"notes": ["Another structure of this formula, one from Alexandria in space group Immm, lies 23 meV per atom below the crystal. That structure has a formation energy of −0.655 eV per atom and 18.6 Å³ per atom, and is listed with 14 atoms in its primitive cell. On its own mesh of k-points, that structure's gap is zero in r²SCAN.", "No moments survive from a start with parallel spins.", "Its electrons could fill whole bands, but these overlap the next by at least 1.73 eV."]}, "run_times": {"relaxation_and_ground_state": ["The learned potential PET-MAD, first guess at the structure, which DFT may not use (14 atoms): 14 s on 4 vCPUs (AMD EPYC).", "r²SCAN single point, 2 runs (14 atoms): 25 s (135 k-points, light settings) and 37 s (40 k-points, spin-polarised) on 4 vCPUs (Intel Xeon).", "r²SCAN single point, 2 runs (14 atoms): 20 s (135 k-points, spin-polarised, light settings) and 23 s (400 k-points) on 16 vCPUs (Intel Xeon).", "r²SCAN relaxation, 2 runs (14 atoms): 10 s (144 k-points, 5 steps) and 25 s (400 k-points, 4 steps) on 16 vCPUs.", "r²SCAN single point with band energies (14 atoms, 189 k-points, bands at 270 k-points): 82 s on 16 vCPUs (Intel Xeon).", "Together these used 48 vCPU-minutes."]}}